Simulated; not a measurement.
{"formula": "Mg4ZrN4", "space_group": "P-1", "property": "point defect", "of": {"defect": "Mg on Zr's site"}, "method": {"name": "HSE06 supercell at one k-point, with the atoms held where r²SCAN left them after a search in PBEsol, and corrected for its size", "program": "VASP 6.6.1, with our DFT code for the band gap and the permittivities, and pydefect 0.10.1 for the correction"}, "notes": ["Charges from +4 to −2 were calculated, in a supercell of 72 atoms whose images lie 10.4 Å apart. There, at one mean-value k-point, away from Γ, VASP relaxed 27 defect structures with PBEsol, and then, with r²SCAN, the best at each charge that the defect held. A relaxation stops, often at its first step in the second functional, once it is predicted to gain under 4 meV more in the first or 8 meV in the second, and that gain is counted. One that runs out of steps may have up to 50 meV left. The size correction (after Kumagai and Oba) uses a static permittivity of 12.3 to 16.7 by axis.", "Each charge's spin was chosen at a k-point that splits degenerate levels, and in PBEsol unless another came close there, so a higher one may be the true one. Only the nearest neighbours are listed, so longer bonds may be left out.", "The remaining notes are on the crystal's structure and ground state.", "The gap in r²SCAN is typically 20 to 30% too narrow, by our tests."], "caution": "Some of these results are doubtful; see the notes after them.", "structure": {"cell": {"a": 5.596, "b": 5.639, "c": 8.385, "alpha": 70.53, "beta": 81.18, "gamma": 67.37}, "sites": [["Mg", "2i", 0.2175, 0.3341, 0.2824], ["Mg", "2i", 0.2402, 0.5535, 0.9287], ["Mg", "2i", 0.2445, 0.9963, 0.0808], ["Mg", "2i", 0.2572, 0.7359, 0.5003], ["Zr", "2i", 0.2306, 0.1092, 0.7172], ["N", "2i", 0.0056, 0.0846, 0.3043], ["N", "2i", 0.0219, 0.3168, 0.8826], ["N", "2i", 0.3465, 0.3388, 0.4947], ["N", "2i", 0.4952, 0.8009, 0.8993]], "relaxed_in": "r²SCAN", "starting_structure": "a calculated one from the Materials Project"}, "values": {"host_band_gap_eV": 2.41, "stable_charges": [3, 2, -1, -2], "transition_levels": [{"charges": "+3/+2", "above_valence_band_eV": 0.19, "below_conduction_band_eV": 2.21}, {"charges": "+2/-1", "above_valence_band_eV": 0.88, "below_conduction_band_eV": 1.53}, {"charges": "-1/-2", "above_valence_band_eV": 1.28, "below_conduction_band_eV": 1.13}]}, "ground_state": {"method": "r²SCAN", "program": "our DFT code", "energy_above_hull_meV_per_atom": 115, "magnetic_order": "none"}, "notes_on_the_results": {"notes": ["VASP then ran HSE06 on seven of the defect's structures and on the perfect cell, with the atoms held. Those are the states that were stable in r²SCAN or might become so, and the hybrid hasn't tested any other charge. The valence-band top is the perfect cell's highest level, moved by r²SCAN's step from its k-point to the true top, and the gap of 2.4 eV is HSE06's by our DFT code.", "As the Fermi level rises through the gap, the defect's charge goes from +3 to +2, then −1, then −2. (+3/+2) lies 0.19 eV above the valence-band top and 2.21 eV below the conduction-band bottom. (+2/−1) lies 0.88 eV above the valence-band top and 1.53 eV below the conduction-band bottom. It takes more than one electron at once (negative U), and there the charge +1 lies 0.20 eV higher and 0 lies 0.72 eV higher. (−1/−2) lies 1.28 eV above the valence-band top and 1.13 eV below the conduction-band bottom.", "Counting from the valence-band top, the study from r²SCAN's energies, in the same gap, has (+3/+2) at 0.33 eV; (+2/−1) unsettled at 0.84 eV; (−1/−2) at 1.40 eV. Not all of that study's levels are settled.", "At a charge of −2, it has 4 N at 2.05 to 2.20 Å, where Zr had 4 N at 2.05 to 2.12 Å. At a charge of −1, with one unpaired electron and 62% of the atoms' spin on one N, it has 4 N at 2.05 to 2.14 Å, where Zr had 4 N at 2.05 to 2.12 Å. At a charge of +2, with two unpaired electrons and 85% of the atoms' spin on two N, it has 4 N at 1.93 to 2.24 Å, where Zr had 4 N at 2.05 to 2.12 Å, and lies 0.4 Å off the site, and one N atom has moved 1.8 Å off its site, and two N have formed a bond of 1.32 Å. At a charge of +3, with three unpaired electrons and 87% of the atoms' spin on four N, it has 4 N at 1.98 to 2.24 Å, where Zr had 4 N at 2.05 to 2.12 Å, and lies 0.4 Å off the site, and one N atom has moved 1.7 Å off its site, and two N have formed a bond of 1.32 Å.", "At a charge of +2, HSE06 leaves a force of 1.3 eV/Å, net of any in the perfect cell, on an atom, so that state might gain up to some tenths of an eV by relaxing.", "That near the valence-band top, and at so high a charge, (+3/+2) may not lie in the gap at all, given the error of the correction for the cell's size.", "In the study in r²SCAN, the last hole at a charge of +3 is bound hardly more deeply, if at all, than one that traps itself in the perfect crystal, which gains 0.36 eV with its self-interaction avoided. So it may belong or pass to the host, and that charge may not be stable. HSE06 often makes so wide a gap too narrow, by a few tenths of an eV or, in the widest, by over 2 eV, so levels may lie further from one edge or both than is given, and one just inside the true gap may be missed."], "on_the_method": {"known_error": "This sort of defect wasn't checked systematically, but donors' levels deeper than 0.1 eV were 0.3 eV from measured ones on average, and anion vacancies' 0.5 eV."}}, "run_times": {"this_property": ["Our DFT code, r²SCAN single point (18 atoms, 48 k-points): 8 s on 4 vCPUs (AMD EPYC 9R45).", "Our DFT code, HSE06 single point with band energies (18 atoms, 48 k-points, bands at 2 k-points): 1.9 min on 16 vCPUs (AMD EPYC).", "Our DFT code, r²SCAN single point with band energies (18 atoms, 90 k-points, bands at 4 k-points): 8 s on 16 vCPUs (AMD EPYC).", "Our DFT code, r²SCAN DFPT Γ-point phonons, permittivity and Born charges with their ground state (18 atoms, 75 k-points, further k-points of its own for the field's response): 71 s on 16 vCPUs (AMD EPYC).", "pydefect, finite-size charge corrections, 41 runs: 2 to 3 s each on 4 vCPUs, summing to 92 s.", "Its runs, timed or not, include those on the perfect crystal, and the semilocal search for the defect's structures."]}}